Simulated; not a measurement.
{"formula": "NbFe6Ge6", "space_group": "P6/mmm", "property": "magnetic ground state among collinear orders", "method": {"name": "r²SCAN", "program": "dft", "known_error": "On metals of V to Ni other than oxides and halides in our tests, it told rightly whether a magnet has a net moment or is an antiferromagnet in 82 of 96, made strong magnets' net moments 14% too large on average, and gave moments to 13 of 22 that have no magnetic order. Its competing phases and elements may have used one too. Put on one zero, their energies agreed within 0.13 meV per atom in nine of ten, but about one magnetic run in fifty ended in another state."}, "notes": ["The moments are spins alone, and a site's is that within a sphere whose radius is about 0.4 of its atom's shortest bond.", "r²SCAN puts the magnetic metals Cr, Fe and Co too low in energy beside many of their compounds, so one that has been made can seem unstable, most of all where that element is among its competing phases.", "r²SCAN can give a metal moments that are too large, or that the real one lacks, and can choose the wrong order."], "caution": "Some of these results are doubtful; see the notes after them.", "values": {"magnetic_order": "antiferromagnetic", "kind_of_order_is_decided_in_this_method": true, "net_moment_μB_per_formula_unit": 0.0, "site_moments_μB": {"Fe": [2.5, -2.5]}, "list_of_orders": [{"order": "the ground state's order (spins opposed in none of the Fe–Fe pairs at 2.51 Å, all at 4.05 Å and all at 4.08 Å)", "energy_meV_per_magnetic_atom": -29}, {"order": "spins opposed in none of the Fe–Fe pairs at 2.51 Å, none at 4.05 Å and all at 4.08 Å", "energy_meV_per_magnetic_atom": -9.0}, {"order": "spins opposed in none of the Fe–Fe pairs at 2.51 Å, all at 4.05 Å and none at 4.08 Å", "energy_meV_per_magnetic_atom": -5.5}, {"order": "parallel spins", "energy_meV_per_magnetic_atom": 0}]}, "structure": {"cell": {"a": 5.017, "c": 8.115}, "sites": [["Nb", "1a", 0, 0, 0], ["Fe", "6i", 0.5, 0, 0.2497], ["Ge", "2c", "1/3", "2/3", 0], ["Ge", "2d", "1/3", "2/3", 0.5], ["Ge", "2e", 0, 0, 0.333]], "relaxed_in": "r²SCAN", "starting_structure": "a calculated one from the Materials Project"}, "ground_state": {"method": "r²SCAN", "program": "dft", "energy_above_hull_meV_per_atom": 11}, "notes_on_the_results": {"notes": ["By their coarse meshes of k-points, the list's energies can be several meV off.", "Spins are parallel out to 2.51 Å, and opposed in all of the Fe–Fe pairs at 4.06 Å and in none at 4.35 Å. The spins form alternating (001) layers, 4.1 Å apart.", "This is the lowest state found from 14 collinear starts. The list's distances and energies, per Fe, are from rougher runs with fewer k-points, on the structure relaxed from parallel spins. With the two compared states relaxed and with the full k-points, this state lies 30 meV per Fe below parallel spins. The list leaves out further states, from +127 up."]}}